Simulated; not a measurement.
{"formula": "NaLaCoWO6", "space_group": "P2_1", "property": "band gap and magnetic moments under pressure", "method": {"name": "r²SCAN+U (U = 2.3 eV on Co and 3 eV on W), from cells of slightly less and more volume with the shape and atoms relaxed, at 0 K", "program": "dft", "known_error": "In our tests of r²SCAN on nine mostly stiff crystals without moments, the gap's dE/d ln V was on average 1.0 eV from the measured one and its dE/dP 7 meV per GPa, though a soft crystal's error per GPa can be many times that, and those tests say nothing of a magnet's slopes."}, "notes": ["The slopes leave out spin–orbit coupling, which can change them.", "The remaining notes are on the crystal's structure and ground state.", "In our tests on oxides, the gap in r²SCAN with a U missed measured ones by 0.5 eV on average, and was about as often too wide as too narrow.", "r²SCAN+U can choose the wrong magnetic order, or give one to a crystal that really has none.", "With a U, an order of the d orbitals can distort a crystal far more than it really does."], "values": {"gap_slope_with_pressure_meV_per_GPa": -22.4, "gap_slope_with_log_volume_eV": 3.12, "least_direct_gap_slope_with_log_volume_eV": 2.9, "log_moment_slope_with_log_volume": 0.02, "hydrostatic_bulk_modulus_GPa": 139}, "structure": {"cell": {"a": 5.524, "b": 5.552, "c": 7.9, "beta": 90.35}, "sites": [["Na", "2a", 0.2409, 0, 0.4995], ["La", "2a", 0.2542, 0.9418, 0.9987], ["Co", "2a", 0.2514, 0.4725, 0.2544], ["W", "2a", 0.248, 0.4732, 0.7297], ["O", "2a", 0.0215, 0.7696, 0.2785], ["O", "2a", 0.0544, 0.751, 0.7161], ["O", "2a", 0.1752, 0.4874, 0.992], ["O", "2a", 0.3303, 0.4512, 0.5088], ["O", "2a", 0.4612, 0.2099, 0.7995], ["O", "2a", 0.4833, 0.1851, 0.202]], "relaxed_in": "r²SCAN+U (U = 2.3 eV on Co and 3 eV on W)", "starting_structure": "a calculated one from the Open Quantum Materials Database"}, "ground_state": {"method": "r²SCAN+U", "program": "dft", "energy_above_hull_meV_per_atom": 0, "band_gap_eV": 2.84, "band_gap_with_spin_orbit_eV": 2.78, "magnetic_order": "antiferromagnetic"}, "notes_on_the_results": {"notes": ["With 2% less and more volume (steps of 0.02 in ln V), and the shape and atoms relaxed, in the same magnetic order, the pressure changes by +2.92 and −2.65 GPa, which is a bulk modulus of 139 GPa. Each 1% of volume changes a by 0.29%, b by 0.35% and c by 0.36%, and the angles too.", "The r²SCAN+U gap changes by −63 meV when squeezed and by +62 meV when stretched, so dE/d ln V is 3.12 eV and dE/dP is −22.4 meV per GPa.", "The least direct gap changes by −58 meV when squeezed and by +58 meV when stretched, so its dE/d ln V is 2.90 eV and its dE/dP is −20.8 meV per GPa.", "The integral of the spin density's size, which is 0.30 μB per atom, changes by −0.04% when squeezed and by +0.03% when stretched, so d ln m/d ln V is 0.02.", "The remaining notes are on the crystal's structure and ground state.", "The crystal's relaxation began in space group P2_1/m with 20 atoms in the primitive cell, and didn't keep that symmetry."]}, "run_times": {"this_property": ["r²SCAN+U relaxation in a fixed cell, 7 runs (40 atoms, 80 k-points, spin-polarised): from 3.7 min (4 steps) to 7.2 min (6 steps) on 16 vCPUs, summing to 39 min.", "r²SCAN+U single point with band energies, 3 runs (40 atoms, 80 k-points, spin-polarised): from 96 s to 2.0 min (both of those: bands at 34 k-points) on 16 vCPUs (AMD EPYC), summing to 5.3 min.", "Together these used 12 vCPU-hours."]}}